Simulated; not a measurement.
{"formula": "CsBaPuCl6", "space_group": "P-31c", "property": "refractive index and optical absorption", "method": {"name": "r²SCAN+rVV10 by independent particles, moved to HSE06's gap, without excitons, local fields, phonons or spin–orbit coupling", "program": "dft", "known_error": "We have no test on magnets, and in our tests on 54 other crystals with direct gaps over 1.2 eV, it missed the refractive index measured below the gap by 3% on average."}, "notes": ["Spin–orbit coupling, which is left out, splits a partly filled f shell, and may change the gap and this spectrum markedly.", "The onsets share the error of HSE06's gap. We have no test on such magnets, and in our tests on four magnetic dioxides of actinides HSE06 missed the measured gap by 0.3 eV on average.", "The remaining notes are on the crystal's structure and ground state.", "A partly filled 5f shell has several states in r²SCAN, and a calculation can end in one that is up to 0.1 eV per atom above the lowest, with another gap and another ranking of the magnetic orders.", "r²SCAN puts the filled 5f levels of plutonium too high and the empty ones too low, so the real gap may be much wider than r²SCAN's, as it was by 1.5 to 2 eV in our tests of three dioxides.", "With spin–orbit coupling a gap in r²SCAN+rVV10 is usually too narrow, so it needn't be nearer the real one than the gap without.", "r²SCAN+rVV10 can choose the wrong magnetic order, or give one to a crystal that really has none."], "caution": "Some of these results are doubtful; see the notes after them.", "structure": {"cell": {"a": 7.824, "c": 13.005}, "sites": [["Cs", "2b", 0, 0, 0], ["Ba", "2c", "1/3", "2/3", 0.25], ["Pu", "2d", "2/3", "1/3", 0.25], ["Cl", "12i", 0.0317, 0.3923, 0.6327]], "relaxed_in": "r²SCAN+rVV10", "starting_structure": "a calculated one from the Alexandria database"}, "values": {"refractive_index_at_long_wavelengths": 1.57, "electronic_permittivity": 2.47, "refractive_index_at_589_nm": 1.59, "refractive_index_at_589_nm_by_polarisation": {"across c": 1.6, "along c": 1.57}, "birefringence_at_long_wavelengths": 0.029, "birefringence_at_589_nm": 0.031, "abbe_number": 55, "onset_of_direct_absorption_at_1_per_μm_eV": 6.06, "onset_above_band_gap_eV": 2.35, "onset_of_direct_absorption_at_10_per_μm_eV": 6.33, "direct_absorption_at_589_nm_per_μm": 0, "efficiency_of_an_ideal_solar_cell_0.5_μm_thick_by_direct_absorption_percent": 0.0}, "ground_state": {"method": "r²SCAN+rVV10", "program": "dft", "energy_above_hull_meV_per_atom": 92, "magnetic_order": "ferromagnetic", "kind_of_order_is_decided_in_this_method": false}, "notes_on_the_results": {"notes": ["Every transition is moved up by 2.59 eV, which makes the least direct gap 3.73 eV, as in HSE06. That is also its band gap, to within 0.02 eV.", "The transition across r²SCAN+rVV10's least direct gap, at M, is forbidden or nearly so: its Kane energy 2|p|²/m is under 0.01 eV. No transition at that point up to 3.0 eV higher has a mean Kane energy of 1 eV.", "Direct absorption that is under 1 per μm, but can still matter in a thick piece, begins at the least direct gap of 3.73 eV.", "The polarisations' onsets lie close together: their spread, from where one reaches 1 per μm to where all do, is 0.02 eV.", "Up to 11 eV, the mean ε₂, smoothed by 0.1 eV, has peaks of 1.0 at 6.5 eV, 0.66 at 7.0 eV and 0.84 at 8.2 eV.", "The shift exceeds the gap that it corrects, so the strength of the absorption near the edge is uncertain. Where that absorption is strong, the index is uncertain too, even at long wavelengths. In a magnet one shift for all transitions is crude, and those within an ion's own shell, which colour many such crystals, are missing. Its magnetic order, with its orbitals, has less symmetry than the given structure, and so adds to any difference between polarisations. Domains, or warmth, would average that part out. With Pu, spin–orbit coupling could lower the edge by anything from almost nothing to about 1.2 eV, and no value from this spectrum is corrected for that. If p, d or f levels of Pu form a band edge, spin–orbit coupling mixes them, which can brighten a weak or forbidden transition, though not one that parity forbids. r²SCAN+rVV10 misplaces the f levels of Pu, so the transitions from or to them are unreliable.", "The remaining notes are on the crystal's structure and ground state.", "The ground state's moments on plutonium are the spins alone, without the orbital moments that spin–orbit coupling brings. The real moments on plutonium, and their order, may be quite different, or they may vanish.", "The magnetic order is undecided, since the lowest states are too close to rank with confidence. The spins lie 7.8 Å or more apart and hardly couple, so they would be paramagnetic at all but the lowest temperatures.", "A distortion to a lower symmetry strains the crystal by up to 0.5% and shifts atoms by up to 0.04 Å, which is averaged out in the structure that is given."]}, "run_times": {"this_property": ["HSE06 single point with band energies, 2 runs (18 atoms, 12 k-points, bands at 4 k-points, spin-polarised): 6.7 to 7.7 min each on 32 vCPUs (Intel Xeon).", "PBEsol+U single point, 2 runs (18 atoms, 4 k-points, spin-polarised): 27 to 51 s each on 4 vCPUs (Intel Xeon).", "PBEsol+U search for the lowest filling of the orbitals (18 atoms, 4 k-points, spin-polarised, light settings): 2.4 min on 4 vCPUs (Intel Xeon).", "r²SCAN+rVV10 single point with independent-particle optics, 2 runs (18 atoms, 60 k-points, spin-polarised): 4.4 min (1 k-point for the optics, 66 empty bands) and 28 min (150 empty bands, k·p interpolation between the k-points) on 16 vCPUs (Intel Xeon).", "Together these used 17 vCPU-hours."]}}